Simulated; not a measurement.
{"formula": "NbPd6Sn", "space_group": "P4/mmm", "property": "Mössbauer parameters", "of": {"nucleus": "119Sn"}, "method": {"name": "r²SCAN", "program": "dft", "known_error": "In our tests its isomer shifts missed 27 measured ones by 0.12 mm/s on average, and its splittings were typically a quarter off, and too large for tin(II)."}, "notes": ["The parameters are for atoms at rest. Velocities are for the γ ray of 23.87 keV. The splitting has the sign of eQVzz, for the excited level's tabulated quadrupole moment Q of −132 mb (Stone, IAEA, INDC(NDS)-0833, 2021).", "The isomer shift is against CaSnO₃ or SnO₂, from the density at the nucleus by a straight line that is fitted to the measured shifts of 27 sites. How well it ranks similar crystals hasn't been tested.", "Spin–orbit coupling is left out, which can move the gradients at and beside Sn. In our tests it moved some heavy elements' by next to nothing, and Bi's in Bi₂Se₃ by over half."], "structure": {"cell": {"a": 3.965, "c": 7.97}, "sites": [["Nb", "1a", 0, 0, 0], ["Pd", "1c", 0.5, 0.5, 0], ["Pd", "1d", 0.5, 0.5, 0.5], ["Pd", "4i", 0, 0.5, 0.2392], ["Sn", "1b", 0, 0, 0.5]], "relaxed_in": "r²SCAN", "starting_structure": "a calculated one from the Alexandria database"}, "values": {"sites": {"Sn": {"isomer_shift_mm_per_s": 1.62, "quadrupole_splitting_mm_per_s": 0.05, "Vzz_1e21_V_per_m2": -0.59, "asymmetry": 0, "Vzz_axis": "along c"}}}, "ground_state": {"method": "r²SCAN", "program": "dft", "energy_above_hull_meV_per_atom": 21, "magnetic_order": "none"}, "notes_on_the_results": {"notes": ["At Sn, a coarser mesh of k-points changes the quadrupole splitting by 0.01 mm/s.", "By Löwdin's projections, Sn's valence shell holds 1.41 s and 2.68 p electrons, of which the p orbital along the axis of Vzz holds 0.93 electrons, and the two across it 0.88 each on average. These counts move charge from anions to cations, so they compare only between sites with like neighbours, and to about 0.03 electron. In our tests an imbalance of under 0.2 electron followed the gradient poorly. In a few test crystals an s electron was worth about +3.6 mm/s of shift, and a p electron −0.4."]}, "run_times": {"this_property": ["r²SCAN single point with electric field gradients (8 atoms, 3,150 k-points): 13 s on 16 vCPUs (AMD EPYC).", "r²SCAN single point with electric field gradients (8 atoms, 1,440 k-points): 25 s on 4 vCPUs (AMD EPYC).", "r²SCAN single point (8 atoms, 810 k-points): 24 s on 4 vCPUs (AMD EPYC).", "Together these used 6.7 vCPU-minutes."]}}